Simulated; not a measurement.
{"formula": "C22H12S", "space_group": "P2_1", "property": "electric field gradients and quadrupole couplings", "method": {"name": "r²SCAN+rVV10", "program": "dft", "known_error": "In our tests on 74 crystals, 83 quadrupole couplings of various elements lay typically 10% from the measured ones, and within 25% four times in five, though small ones can be far off."}, "notes": ["The gradients are for atoms at rest. Vzz is the tensor's principal value of largest size. A coupling is the size of eQVzz/h, for the isotope's tabulated quadrupole moment Q (Stone, IAEA, INDC(NDS)-0833, 2021). A site's number counts its element's sites in the structure's order.", "Our tests had no ²H. Where water or a CH₃, NH₃ or NH₄ group turns, a measured coupling is an average, and can be far smaller.", "The remaining notes are on the crystal's structure and ground state.", "In a crystal of molecules, the gap in r²SCAN+rVV10 was typically 35 to 45% narrower than by G₀W₀ in our tests."], "caution": "Some of these results are doubtful; see the notes after them.", "values": {"sites": {"C1": {"Vzz_1e21_V_per_m2": 2.74, "asymmetry": 0.36}, "C2": {"Vzz_1e21_V_per_m2": 2.56, "asymmetry": 0.22}, "C3": {"Vzz_1e21_V_per_m2": 2.06, "asymmetry": 0.09}, "C4": {"Vzz_1e21_V_per_m2": -2.41, "asymmetry": 0.18}, "C5": {"Vzz_1e21_V_per_m2": 2.57, "asymmetry": 0.14}, "C6": {"Vzz_1e21_V_per_m2": 2.88, "asymmetry": 0.14}, "C7": {"Vzz_1e21_V_per_m2": -2.48, "asymmetry": 0.2}, "C8": {"Vzz_1e21_V_per_m2": 2.71, "asymmetry": 0.43}, "C9": {"Vzz_1e21_V_per_m2": 2.64, "asymmetry": 0.08}, "C10": {"Vzz_1e21_V_per_m2": 2.36, "asymmetry": 0.33}, "C11": {"Vzz_1e21_V_per_m2": 2.33, "asymmetry": 0.6}, "C12": {"Vzz_1e21_V_per_m2": 2.14, "asymmetry": 0.38}, "C13": {"Vzz_1e21_V_per_m2": 2.78, "asymmetry": 0.22}, "C14": {"Vzz_1e21_V_per_m2": 2.02, "asymmetry": 0.29}, "C15": {"Vzz_1e21_V_per_m2": 2.42, "asymmetry": 0.29}, "C16": {"Vzz_1e21_V_per_m2": 2.98, "asymmetry": 0.11}, "C17": {"Vzz_1e21_V_per_m2": 3.03, "asymmetry": 0.11}, "C18": {"Vzz_1e21_V_per_m2": 2.22, "asymmetry": 0.25}, "C19": {"Vzz_1e21_V_per_m2": 2.71, "asymmetry": 0.24}, "C20": {"Vzz_1e21_V_per_m2": 2.98, "asymmetry": 0.14}, "C21": {"Vzz_1e21_V_per_m2": 2.42, "asymmetry": 0.28}, "C22": {"Vzz_1e21_V_per_m2": 2.75, "asymmetry": 0.18}, "H1": {"Vzz_1e21_V_per_m2": 2.87, "asymmetry": 0.07, "isotope": "2H", "quadrupole_coupling_size_MHz": 0.198, "highest_NQR_line_MHz": 0.152}, "H2": {"Vzz_1e21_V_per_m2": 2.85, "asymmetry": 0.08, "isotope": "2H", "quadrupole_coupling_size_MHz": 0.197, "highest_NQR_line_MHz": 0.152}, "H3": {"Vzz_1e21_V_per_m2": 2.85, "asymmetry": 0.08, "isotope": "2H", "quadrupole_coupling_size_MHz": 0.197, "highest_NQR_line_MHz": 0.152}, "H4": {"Vzz_1e21_V_per_m2": 2.87, "asymmetry": 0.07, "isotope": "2H", "quadrupole_coupling_size_MHz": 0.198, "highest_NQR_line_MHz": 0.152}, "H5": {"Vzz_1e21_V_per_m2": 2.85, "asymmetry": 0.08, "isotope": "2H", "quadrupole_coupling_size_MHz": 0.197, "highest_NQR_line_MHz": 0.152}, "H6": {"Vzz_1e21_V_per_m2": 2.87, "asymmetry": 0.07, "isotope": "2H", "quadrupole_coupling_size_MHz": 0.198, "highest_NQR_line_MHz": 0.152}, "H7": {"Vzz_1e21_V_per_m2": 2.88, "asymmetry": 0.05, "isotope": "2H", "quadrupole_coupling_size_MHz": 0.199, "highest_NQR_line_MHz": 0.152}, "H8": {"Vzz_1e21_V_per_m2": 2.87, "asymmetry": 0.06, "isotope": "2H", "quadrupole_coupling_size_MHz": 0.199, "highest_NQR_line_MHz": 0.152}, "H9": {"Vzz_1e21_V_per_m2": 2.94, "asymmetry": 0.09, "isotope": "2H", "quadrupole_coupling_size_MHz": 0.203, "highest_NQR_line_MHz": 0.157}, "H10": {"Vzz_1e21_V_per_m2": 2.89, "asymmetry": 0.07, "isotope": "2H", "quadrupole_coupling_size_MHz": 0.2, "highest_NQR_line_MHz": 0.153}, "H11": {"Vzz_1e21_V_per_m2": 2.93, "asymmetry": 0.08, "isotope": "2H", "quadrupole_coupling_size_MHz": 0.202, "highest_NQR_line_MHz": 0.156}, "H12": {"Vzz_1e21_V_per_m2": 2.87, "asymmetry": 0.06, "isotope": "2H", "quadrupole_coupling_size_MHz": 0.198, "highest_NQR_line_MHz": 0.152}, "S": {"Vzz_1e21_V_per_m2": -19.4, "asymmetry": 0.9, "Vzz_axis": "at 90° to its shortest bond (to C)", "isotope": "33S", "quadrupole_coupling_size_MHz": 32.5, "highest_NQR_line_MHz": 18.3}}}, "structure": {"cell": {"a": 8.196, "b": 3.794, "c": 21.163, "beta": 91.56}, "sites": [["C", "2a", 0.0249, -0.008, 0.0786], ["C", "2a", 0.0308, 0.7628, 0.7989], ["C", "2a", 0.0583, 0.8996, 0.737], ["C", "2a", 0.0752, 0.3996, 0.3062], ["C", "2a", 0.1253, 0.1326, 0.1846], ["C", "2a", 0.1336, 0.6159, 0.9066], ["C", "2a", 0.1343, 0.1921, 0.6098], ["C", "2a", 0.1489, 0, 0.1225], ["C", "2a", 0.1595, 0.7528, 0.8451], ["C", "2a", 0.1717, 0.3244, 0.5502], ["C", "2a", 0.2185, 0.029, 0.7219], ["C", "2a", 0.2281, 0.2705, 0.2896], ["C", "2a", 0.2527, 0.1383, 0.23], ["C", "2a", 0.2526, 0.1734, 0.659], ["C", "2a", 0.2647, 0.6039, 0.9505], ["C", "2a", 0.3162, 0.8784, 0.8294], ["C", "2a", 0.3266, 0.4456, 0.5381], ["C", "2a", 0.3398, 0.0123, 0.7678], ["C", "2a", 0.4087, 0.3003, 0.6448], ["C", "2a", 0.4178, 0.725, 0.9344], ["C", "2a", 0.4435, 0.8635, 0.8748], ["C", "2a", 0.4459, 0.4344, 0.5862], ["H", "2a", 0.0444, 0.8892, 0.0316], ["H", "2a", 0.0772, 0.3306, 0.5133], ["H", "2a", 0.2449, 0.4921, 0.9969], ["H", "2a", 0.2693, 0.9044, 0.111], ["H", "2a", 0.3274, 0.276, 0.3245], ["H", "2a", 0.3718, 0.0395, 0.2176], ["H", "2a", 0.354, 0.5497, 0.4919], ["H", "2a", 0.4318, 0.0304, 0.4221], ["H", "2a", 0.4617, 0.103, 0.7582], ["H", "2a", 0.4369, 0.4604, 0.1373], ["H", "2a", 0.5046, 0.2953, 0.681], ["H", "2a", 0.5186, 0.7084, 0.9685], ["S", "2a", 0.0671, 0.5558, 0.3832]], "relaxed_in": "r²SCAN+rVV10", "starting_structure": "a measured one from the Crystallography Open Database"}, "ground_state": {"method": "r²SCAN+rVV10", "program": "dft", "energy_above_hull_meV_per_atom": 143, "magnetic_order": "none"}, "notes_on_the_results": {"notes": ["By Löwdin's projections, S's p orbital along the axis of Vzz holds 1.73 electrons, and the two across it 1.16 each on average. These counts move charge from anions to cations, so they compare only between sites with like neighbours, and to about 0.03 electron. In our tests such counts followed large changes of a gradient, but not always those of about 10%.", "Where the asymmetry is near 1, Vzz's sign and axis say little.", "The remaining notes are on the crystal's structure and ground state.", "Its volume ends 6% smaller than in the measured structure from which it began. The calculation leaves out thermal and zero-point expansion."]}, "run_times": {"this_property": ["r²SCAN+rVV10 single point with electric field gradients (70 atoms, 64 k-points): 22 s on 16 vCPUs (AMD EPYC).", "r²SCAN+rVV10 single point (70 atoms, 64 k-points): 59 s on 16 vCPUs (AMD EPYC).", "Together these used 22 vCPU-minutes."]}}